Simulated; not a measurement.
{"formula": "Lu2MoO6", "space_group": "I4_1/acd", "property": "phonon spectrum", "method": {"name": "harmonic phonons by finite displacements in r²SCAN", "program": "Our DFT code for the forces and phonopy 4.13 for the interpolation, with our own scripts for the force constants and sums", "known_error": "In our tests of r²SCAN, 11 of 136 crystals with a measured structure had an imaginary mode, and in 7 crystals whose lowest mode was at 20i to 73i cm⁻¹, VASP's lay within 9 cm⁻¹ of it."}, "notes": ["The force constants are from frozen waves at 4 distinct wavevectors, on a superlattice that is at least 10 Å across.", "The LO–TO splitting is from Born charges and ε∞ found by perturbation theory in our DFT code with r²SCAN.", "The zone's boundary is listed only where a wave doubles the cell.", "The dispersion's lines are in the reciprocal axes of the conventional cell, and run from Γ up to the wave that doubles the primitive cell. A point with * is interpolated, which is least sure for the lowest branches, and can make a real mode imaginary. At ζ = 0 the longitudinal modes have their shift for that direction. Only the lowest and the highest modes are listed, and … stands for the rest.", "A negative frequency is an imaginary one.", "Wavevectors q are in the reciprocal axes of the conventional cell.", "The remaining notes are on the crystal's structure and ground state.", "The gap in r²SCAN is typically 20 to 30% too narrow, by our tests."], "caution": "Some of these results are doubtful; see the notes after them.", "structure": {"origin_choice": 2, "cell": {"a": 5.372, "c": 30.573}, "sites": [["Lu", "16d", 0, 0.25, 0.0361], ["Mo", "8a", 0, 0.25, 0.375], ["O", "16e", 0.2412, 0, 0.25], ["O", "32g", 0.1736, 0.0654, 0.8371]], "relaxed_in": "r²SCAN", "starting_structure": "a guess, made by putting other elements into another crystal's structure, and relaxing or resizing it with learned potentials"}, "values": {"has_imaginary_modes": true, "most_imaginary_frequency_cm-1": -19, "most_imaginary_at": "q = (0, 0, 1)", "highest_frequency_cm-1": 911, "optical_frequencies_at_gamma_cm-1": [-16, -16, 20, 20, 53, 53, 56, 56, 72, 72, 85, 90, 90, 90, 91, 91, 107, 114, 114, 116, 116, 127, 127, 127, 128, 135, 135, 138, 138, 139, 155, 188, 188, 190, 190, 192, 195, 209, 209, 213, 217, 237, 237, 239, 239, 277, 292, 304, 320, 322, 322, 322, 331, 334, 336, 336, 338, 352, 352, 352, 352, 366, 366, 370, 370, 373, 395, 395, 402, 420, 420, 429, 429, 441, 441, 452, 453, 471, 476, 502, 561, 561, 564, 564, 589, 633, 635, 637, 639, 729, 730, 743, 743, 743, 743, 789, 789, 789, 789, 839, 840, 853, 873, 874, 911], "frequencies_at_zone_boundary_cm-1": {"q = (0, 0, 1)": [-19, -19, -2, -2, 30, 30, 45, 45, 62, 62, 66, 66, 67, 67, 72, 72, 88, 88, 108, 108, 115, 115, 116, 116, 127, 127, 128, 128, 131, 131, 140, 140, 168, 168, 186, 186, 191, 191, 202, 202, 205, 205, 217, 217, 237, 237, 240, 240, 292, 292, 316, 316, 322, 322, 322, 322, 336, 336, 336, 336, 348, 348, 355, 355, 362, 362, 372, 372, 390, 390, 401, 401, 420, 420, 422, 422, 444, 444, 452, 452, 473, 473, 561, 561, 564, 564, 589, 589, 634, 634, 638, 638, 730, 730, 742, 742, 743, 743, 788, 788, 789, 789, 839, 839, 874, 874, 911, 911], "q = (1/2, 0, 1/2)": [50, 50, 68, 68, 73, 73, 74, 74, 84, 84, 89, 89, 107, 107, 112, 112, 115, 115, 116, 116, 125, 125, 131, 131, 150, 150, 152, 152, 155, 155, 156, 156, 179, 179, 182, 182, 221, 221, 228, 228, 234, 234, 236, 236, 238, 238, 243, 243, 261, 261, 269, 269, 300, 300, 302, 302, 325, 325, 340, 340, 362, 362, 367, 367, 376, 376, 393, 393, 419, 419, 441, 441, 449, 449, 454, 454, 456, 456, 473, 473, 475, 475, 498, 498, 560, 560, 572, 572, 597, 597, 600, 600, 759, 759, 760, 760, 792, 792, 796, 796, 804, 804, 810, 810, 866, 866, 867, 867], "q = (1/2, 1/2, 0)": [56, 56, 59, 59, 72, 72, 79, 79, 97, 97, 98, 98, 98, 98, 98, 98, 105, 105, 110, 110, 114, 114, 115, 115, 129, 129, 130, 130, 169, 169, 171, 171, 174, 174, 175, 175, 179, 179, 180, 180, 241, 241, 241, 241, 271, 271, 271, 271, 322, 322, 322, 322, 329, 329, 330, 330, 331, 331, 333, 333, 378, 378, 388, 388, 403, 403, 413, 413, 434, 434, 437, 437, 463, 463, 463, 463, 486, 486, 487, 487, 490, 490, 491, 491, 550, 550, 550, 550, 552, 552, 552, 552, 762, 762, 762, 762, 766, 766, 766, 766, 810, 810, 810, 810, 867, 867, 867, 867]}, "dispersion_cm-1": {"(ζ, 0, 0)": {"ζ = 0": [-16, -16, 0, 0, 0, 20, 20, 53, 53, 56, 56, 72, 85, 86, 89, 90, 91, 91, 94, 107, "…", 840, 853, 873, 874, 911], "ζ = 1/2*": [45, 59, 61, 71, 72, 72, 73, 77, 81, 87, 87, 90, 106, 109, 110, "…", 807, 808, 811, 866, 866, 867, 867], "ζ = 1": [-19, -19, -3, -2, 30, 30, 45, 45, 62, 62, 66, 66, 67, 67, 72, 72, 88, 88, 108, 108, 115, 115, 116, 116, 127, 127, 128, 128, "…", 788, 788, 789, 789, 839, 839, 873, 873, 911, 911]}, "(ζ, ζ, 0)": {"ζ = 0": [-16, -16, 0, 0, 0, 20, 20, 53, 53, 56, 56, 72, 85, 86, 89, 90, 91, 91, 94, 107, "…", 840, 853, 873, 874, 911], "ζ = 1/4*": [42, 52, 58, 58, 64, 72, 74, 81, 82, 83, 86, 89, 94, 95, 96, "…", 840, 858, 863, 870, 874], "ζ = 1/2": [56, 56, 59, 59, 72, 72, 79, 79, 97, 97, 98, 98, 98, 98, 98, 98, 105, 105, 110, 110, 114, 114, 115, 115, 129, 129, 130, 130, 169, 169, "…", 762, 762, 766, 766, 766, 766, 810, 810, 810, 810, 867, 867, 867, 867]}, "(0, 0, ζ)": {"ζ = 0": [-16, -16, 0, 0, 0, 20, 20, 53, 53, 56, 56, 72, 72, 85, 89, 90, 90, 91, 91, 107, 114, 114, 116, 116, 127, 127, "…", 840, 873, 874, 911, 911], "ζ = 1/2*": [-18, -18, -6, -6, 26, 26, 32, 48, 48, 61, 61, 71, 71, 78, 78, 83, 89, 93, 102, 102, 114, 114, 116, 116, 127, "…", 840, 873, 874, 911, 911], "ζ = 1": [-19, -19, -2, -2, 30, 30, 45, 45, 62, 62, 66, 66, 67, 67, 72, 72, 88, 88, 108, 108, 115, 115, 116, 116, 127, 127, 128, 128, 131, 131, "…", 788, 788, 789, 789, 839, 839, 873, 873, 911, 911]}}, "density_of_states": {"bin_width_cm-1": 50, "percent_of_modes": [2, 12, 13, 10, 5, 6, 7, 8, 6, 7, 3, 4, 2, 0, 1, 7, 3, 4, 0], "percent_imaginary": "<0.1"}, "mean_frequency_cm-1": null, "zero_point_energy_meV_per_atom": null, "vibrational_entropy_J_per_K_mol_atoms": null, "isochoric_heat_capacity_J_per_K_mol_atoms": null}, "ground_state": {"method": "r²SCAN", "program": "our DFT code", "energy_above_hull_meV_per_atom": 23, "magnetic_order": "none"}, "notes_on_the_results": {"notes": ["There are imaginary modes at 2 of the 4 wavevectors that were calculated. The lowest calculated mode is 19i cm⁻¹ at the zone-boundary point q = (0, 0, 1). It has 38% of its kinetic energy on Mo, 35% on Lu and 27% on O, and moves the atoms mostly perpendicular to c. So the crystal would probably distort at 0 K, unless zero-point motion prevents it. Heat can make such a structure stable, which harmonic phonons can't show.", "The optical frequencies at Γ are without the shift of the longitudinal modes, which takes none above the highest.", "The sums over the modes don't count as values, since they need every mode to be real. With every imaginary mode taken as a real one of the same size, the sums over the zone give a mean frequency of 355 cm⁻¹, a zero-point energy of 66.1 meV per atom, and at 298 K an entropy of 22.0 and a heat capacity of 19.0 J/(K·mol of atoms). The lowest gap in the spectrum runs from 639 to 729 cm⁻¹.", "The remaining notes are on the crystal's structure and ground state.", "The crystal lies 23 meV per atom above another structure of this formula, one from the Materials Project in space group C2/c."]}, "run_times": {"this_property": ["Our DFT code, r²SCAN single point (36 atoms, 72 k-points): 1.8 min on 4 vCPUs (Intel Xeon).", "Our DFT code, r²SCAN single point, 66 runs: from 32 s (36 atoms, 72 k-points) to 4.8 min (72 atoms, 36 k-points) on 16 vCPUs, summing to 2.4 h.", "Our DFT code, r²SCAN DFPT permittivity and Born charges with their ground state (36 atoms, 49 k-points, further k-points of its own for the field's response): 50 s on 16 vCPUs (Intel Xeon).", "phonopy, phonon spectrum and thermal properties from given force constants (36 atoms): 10 s on 4 vCPUs (AMD EPYC).", "phonopy, phonon density of states from given force constants (36 atoms): 5 s on 4 vCPUs (AMD EPYC).", "phonopy, phonon dispersion from given force constants (36 atoms): 3 s on 4 vCPUs (AMD EPYC).", "Together these used 39 vCPU-hours."]}}